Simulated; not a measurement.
{"formula": "Ba2ZnHfS5", "space_group": "Cmc2_1", "property": "second-order optical susceptibility", "method": {"name": "r²SCAN perturbation theory to third order, for the electrons at low frequency with the ions held, on the structure from r²SCAN+rVV10", "program": "The DFT code, with our own scripts for the figures over directions", "known_error": "In our tests on CdTe, ZnGeP₂, GaAs and ZnO, whose gaps in r²SCAN are under 1.5 eV, the largest entries were 1.2, 1.2, 1.35 and 3.2 times those measured with infrared light (ZnO's by Zu et al., arXiv:2304.14532), and a smaller entry was far rougher."}, "notes": ["The response has local fields but no excitons, and keeps r²SCAN's own gap, which is about 1.3 eV on its k-mesh, though a mesh can miss the band edges.", "d is half of χ⁽²⁾, in Voigt's notation with x, y and z along a, b and c. Symmetry, and Kleinman's at low frequency, gives the entries that aren't listed, and all change sign in the inverted crystal.", "A powder's d is Kurtz and Perry's root mean square over orientations, which ignores phase matching. The largest d is a size, without its sign.", "Miller's ratio is the powder's d over the cube of the mean linear susceptibility.", "The values leave out spin–orbit coupling.", "The remaining notes are on the crystal's structure and ground state.", "The gap in r²SCAN+rVV10 is typically 20 to 30% too narrow, by our tests."], "values": {"powder_d_pm_per_V": 2.08, "largest_d_with_pump_and_harmonic_polarised_alike_pm_per_V": 3.19, "light_polarised_for_that_d": "at θ = 58° from z and φ = 0° from x", "d_pm_per_V": {"d31": -3.03, "d33": 1.87, "d32": 1.3}, "refractive_indices_for_light_polarised": {"along a": 2.505, "along b": 2.379, "along c": 2.275}, "miller_ratio_pm_per_V": 0.02}, "structure": {"cell": {"a": 3.94, "b": 17.849, "c": 12.592}, "sites": [["Ba", "4a", 0, 0.1128, 0], ["Ba", "4a", 0, 0.1273, 0.3781], ["Zn", "4a", 0, 0.443, 0.2429], ["Hf", "4a", 0, 0.2086, 0.6736], ["S", "4a", 0, 0.0627, 0.6437], ["S", "4a", 0, 0.2881, 0.0408], ["S", "4a", 0, 0.3063, 0.3105], ["S", "4a", 0, 0.3457, 0.6857], ["S", "4a", 0, 0.499, 0.4028]], "relaxed_in": "r²SCAN+rVV10", "starting_structure": "a calculated one from the Alexandria database"}, "ground_state": {"method": "r²SCAN+rVV10", "program": "dft", "energy_above_hull_meV_per_atom": 33, "magnetic_order": "none"}, "run_times": {"this_property": ["r²SCAN DFPT Raman tensors and χ⁽²⁾ with their ground state (18 atoms, 24 k-points, 192-point k-mesh for the density and further k-points of its own for the field's response): 25 min on 16 vCPUs (Intel Xeon)."]}}